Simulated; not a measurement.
{"formula": "BiPdSe", "space_group": "P2_13", "property": "relaxed structure and formation energy", "method": {"name": "r²SCAN", "program": "dft", "known_error": "On compounds other than oxides and halides in our tests, it missed measured formation enthalpies by 0.06 eV per atom and volumes by 1.6% on average. Its competing phases and elements may have used any of our builds. Put on one zero, their energies agreed within 0.13 meV per atom in nine of ten, but about one magnetic run in fifty ended in another state."}, "notes": ["A learned potential took the relaxation's first steps, and DFT finished it. No distortion of lower symmetry was looked for, except any that an order of spins or orbitals brings, so the crystal may be unstable against one.", "The hull is built from a list of measured and predicted phases of these elements, in the same method. Most of those were relaxed by a learned potential and then loosely by DFT, which in a few left the potential's cell as it was.", "In our tests the cohesive energies of 22 transition metals missed by 0.4 eV per atom on average, and a compound carries its elements' errors in proportion.", "Without spin–orbit coupling, which lowers free atoms of Tl, Pb, Bi and Po, the cohesive energy is too high.", "The states at the Fermi level are averaged over about 0.1 eV.", "Our list of phases has no other structure of this formula, so none was compared."], "structure": {"cell": {"a": 6.497}, "sites": [["Bi", "4a", 0.3719, 0.3719, 0.3719], ["Pd", "4a", 0.0105, 0.0105, 0.0105], ["Se", "4a", 0.6184, 0.6184, 0.6184]], "relaxed_in": "r²SCAN", "before_relaxation": {"source": "a calculated one from the Materials Project", "space_group": "P2_13", "cell": {"a": 6.496}, "sites": [["Bi", "4a", 0.3717, 0.3717, 0.3717], ["Pd", "4a", 0.0108, 0.0108, 0.0108], ["Se", "4a", 0.619, 0.619, 0.619]]}}, "values": {"formation_energy_eV_per_atom": -0.405, "energy_above_hull_meV_per_atom": 0, "cohesive_energy_eV_per_atom": 3.38, "band_gap_eV": 0.0, "states_at_fermi_level_per_eV_per_atom": 0.39, "unenhanced_sommerfeld_coefficient_mJ_per_K2_per_mol_of_atoms": 0.92, "density_g_per_cm3": 9.55, "volume_Å3_per_atom": 22.85, "magnetic_order": "none", "formation_energy_with_spin_orbit_eV_per_atom": -0.365, "band_gap_with_spin_orbit_eV": 0.0, "states_at_fermi_level_with_spin_orbit_per_eV_per_atom": 0.44, "dimensions_of_bonding": 3, "is_polar": false, "nearest_neighbours_Å": {"Pd–Se": 2.65, "Bi–Pd": 2.75}, "neighbours": {"Bi": "3 Pd at 2.75 Å and 1 Se at 2.77 Å [3 more Se at 3.59 Å]", "Pd": "3 Se at 2.65 Å and 3 Bi at 2.75 Å", "Se": "3 Pd at 2.65 Å and 1 Bi at 2.77 Å"}, "shortest_distances_of_other_pairs_Å": {"Bi–Bi": 3.98}, "lowest_mixture_of_other_formulas": [{"formula": "Pd3Bi2Se2", "space_group": "C2/m", "share_of_atoms": 0.667, "formation_energy_eV_per_atom": -0.374, "structure_is_from": "the Materials Project"}, {"formula": "Bi2Se3", "space_group": "R-3m", "share_of_atoms": 0.238, "formation_energy_eV_per_atom": -0.431, "structure_is_from": "the Materials Project"}, {"formula": "PdBi", "space_group": "P6_3/mmc", "share_of_atoms": 0.095, "formation_energy_eV_per_atom": -0.298, "structure_is_from": "the Materials Project"}], "energy_above_that_mixture_meV_per_atom": -25}, "measured": ["Measured: band gap 0 eV (a metal, no gap).", "Measured: density 9.86 g/cm³ (padmaite, calculated from X-ray cell).", "Measured: density 9.86 g/cm³ (padmaite)."], "notes_on_the_results": {"notes": ["The values with spin–orbit coupling rest on a further run, with no atom moved. All the others leave it out. In our tests on four compounds of Pb, formation energies lay 0.12 eV per atom below measured enthalpies on average without the coupling, and 0.03 below with it. The coupling's change in the states at the Fermi level is only rough, above all near a band's edge, since its tetrahedra aren't corrected for the bands' curvature.", "Through its 3 Se, Pd shares corners with 6 Pd (Pd–Se–Pd 116°). That count leaves out Bi.", "The formation energy is relative to rhombohedral Bi, fcc Pd (ferromagnetic in r²SCAN, unlike the real metal; the moments lower that metal by about 10 meV per Pd atom) and trigonal Se.", "The relaxed crystal is itself among the listed phases, one from the Materials Project, and the Materials Project or the COD lists a sample in its space group.", "No lower state came from starting with parallel spins."]}, "run_times": {"relaxation_and_ground_state": ["r²SCAN single point, 5 runs (12 atoms): from 11 s (32 k-points, spin-polarised) to 23 s (432 k-points) on 4 vCPUs (AMD EPYC), summing to 84 s.", "r²SCAN relaxation (12 atoms, 128 k-points, 5 steps): 22 s on 4 vCPUs (AMD EPYC).", "r²SCAN single point with band energies (12 atoms, 250 k-points, bands at 58 k-points): 13 s on 16 vCPUs (AMD EPYC).", "r²SCAN single point with density of states (12 atoms, 5×5×5 k-mesh, 10×10×10 k-mesh for the density of states): 9 s on 16 vCPUs (AMD EPYC).", "r²SCAN+SOC single point with density of states (12 atoms, 5×5×5 k-mesh, 10×10×10 k-mesh for the density of states): 41 s on 16 vCPUs (AMD EPYC).", "Together these used 24 vCPU-minutes."]}}